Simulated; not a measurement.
{"formula": "Ag3Mg2RuO6", "space_group": "C2/m", "property": "refractive index and optical absorption", "method": {"name": "r²SCAN by independent particles, moved to HSE06's gap, without excitons, local fields, phonons or spin–orbit coupling", "program": "dft", "known_error": "We have no test on magnets, and in our tests on 54 other crystals with direct gaps over 1.2 eV, it missed the refractive index measured below the gap by 3% on average."}, "notes": ["The onsets share the error of HSE06's gap. In our one test on a magnet of a 4d or 5d metal HSE06's gap was about 2 eV wider than the measured one, and in 44 magnetic insulators of 3d metals it missed by 0.7 eV on average.", "The remaining notes are on the crystal's structure and ground state.", "r²SCAN can choose the wrong magnetic order, or give one to a crystal that really has none."], "caution": "Some of these results are doubtful; see the notes after them.", "structure": {"cell": {"a": 5.283, "b": 8.993, "c": 6.422, "beta": 113.26}, "sites": [["Ag", "2a", 0, 0, 0], ["Ag", "4g", 0, 0.3306, 0], ["Mg", "4h", 0, 0.3341, 0.5], ["Ru", "2c", 0, 0, 0.5], ["O", "4i", 0.4003, 0, 0.6832], ["O", "8j", 0.0752, 0.1587, 0.3218]], "relaxed_in": "r²SCAN", "starting_structure": "a calculated one from the Alexandria database"}, "values": {"refractive_index_at_long_wavelengths": 2.56, "electronic_permittivity": 6.57, "refractive_index_at_589_nm": 3.13, "refractive_index_at_589_nm_by_polarisation": {"at 9° from a": 2.82, "along b": 3.03, "nearly perpendicular to the ab plane": 3.5}, "birefringence_at_long_wavelengths": 0.207, "birefringence_at_589_nm": 0.68, "abbe_number": null, "onset_of_direct_absorption_at_1_per_μm_eV": 2.12, "onset_above_band_gap_eV": 0.25, "onset_of_direct_absorption_at_10_per_μm_eV": 2.32, "direct_absorption_at_589_nm_per_μm": 0.66, "efficiency_of_an_ideal_solar_cell_0.5_μm_thick_by_direct_absorption_percent": 18.3}, "ground_state": {"method": "r²SCAN", "program": "dft", "energy_above_hull_meV_per_atom": 24, "magnetic_order": "antiferromagnetic"}, "notes_on_the_results": {"notes": ["Every transition is moved up by 1.10 eV, which makes the least direct gap 1.93 eV, as in HSE06. The band gap in HSE06 is 1.87 eV, and without phonons nothing is absorbed between the two.", "The transition across r²SCAN's least direct gap is forbidden or nearly so: its Kane energy 2|p|²/m is under 0.01 eV. No transition at that point up to 3.0 eV higher has a mean Kane energy of 1 eV.", "Some polarisation reaches 1 per μm at 2.10 eV, and at 2.22 eV all of them do, a spread of 0.12 eV. The first polarisation lies at 53° from a and the last at 24° from a, 77° apart.", "Up to 9 eV, the mean ε₂, smoothed by 0.1 eV, has peaks of 5.4 at 2.6 eV and 6.3 at 5.7 eV.", "Light of 589 nm lies above the direct gap, so the index there is the real part of a complex one, which we haven't tested and which can change fast with the wavelength. The mean index rises by 0.1069 from 656 to 486 nm, for an Abbe number of 20.1, which doesn't count, since the crystal absorbs at or near those wavelengths.", "Sunlight (AM1.5G) offers 17.7 mA/cm² above the band gap of 1.87 eV, of which a film 500 nm thick on a mirror, with no reflection at its front, absorbs 12.7 by direct transitions. With only the radiative loss of a perfect absorber with that gap, a film's efficiency would be 18.3%. That is as uncertain as the absorption near the edge.", "The shift exceeds the gap that it corrects, so the strength of the absorption near the edge is uncertain. Where that absorption is strong, the index is uncertain too, even at long wavelengths. In a magnet one shift for all transitions is crude, and those within an ion's own shell, which colour many such crystals, are missing.", "The remaining notes are on the crystal's structure and ground state.", "Started from a learned potential's guess instead, DFT relaxes the crystal into another form, with space group C2/m and 12.48 Å³ per atom, which is 98 meV per atom lower, and which the energy above the hull doesn't count.", "Without a U, the gap in r²SCAN of a compound with moments on an open d shell can be several times too narrow.", "The ground state leaves out spin–orbit coupling, which is strong on Ru, and can change or remove the moments, and with them the order and any gap."]}, "run_times": {"this_property": ["HSE06 single point with band energies (24 atoms, 36 k-points, bands at 4 k-points, spin-polarised): 92 s on 16 vCPUs (AMD EPYC).", "r²SCAN single point with independent-particle optics, 2 runs (24 atoms, 147 k-points, spin-polarised): 32 s (1 k-point for the optics, 40 empty bands) and 22 min (75 empty bands, k·p interpolation between the k-points) on 16 vCPUs (AMD EPYC).", "Together these used 6.5 vCPU-hours."]}}